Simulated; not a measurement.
{"material": "amorphous SiO₂/largely crystalline HfO₂ with an oxide layer of 75% Lu and 25% Gd", "family": "dipole layers between amorphous silica and largely crystalline hafnia", "design": {"dopant": "Lu", "codopant": "Gd", "share": 25}, "added_cations_1e14_per_cm2": {"Gd": 1.81, "Lu": 5.44}, "method": "Learned potentials made this structure. NEP89 quenched the two films, and PET-MAD relaxed them, and then, with every mass set to 25 u, melted the middle of the stack at 5000 K, held it at 3200 K for 4.5 ps, cooled it to 1400 K in 9 ps and then to 100 K, and relaxed it. r²SCAN in VASP at 420 eV (PAW, Γ point, dipole correction) then relaxed it for up to 12 steps, towards 0.12 eV/Å. Atoms tagged 0 stayed where the potentials put them, and those tagged 2 moved as one body. A threshold shift is the vacuum step of a blank, which is the same stack with a layer of HfO₂, less this stack's. The learned potential is poor for open 4f shells, so it melted Y in place of Gd, and only the DFT relaxation tells the two apart. There Gd is trivalent, with its 4f electrons held in the core, so their levels are left out of the gap. Our DFT code has no PAW file of Eu, Gd or Yb with 4f in the core, so VASP calculated these cells. The undoped ones are our DFT code's.", "check_against_measurements": "This method missed its check: for six elements, differences between mean shifts were 0.32 V off, where 0.25 was allowed and predicting no change gives 0.44. That supports a large change's direction, and not its size. The other quantities are unchecked. Measured with Gd alone, in other stacks: about −0.35 V from a cap of unknown dose, though +0.11 V without the gate's silicon overlayer (Caraveo-Frescas et al., Applied Physics Letters, 2012). No measured shift was compared for Lu.", "limits": "There is no silicon channel, gate metal or fixed charge, and the layer was put at the interface by hand. The potentials have no explicit long-range electrostatics. PET-MAD's energies favour large dipoles more than r²SCAN's do, so it probably exaggerates differences between layers. The slab's free faces can set its gap. The melt's height is fixed by an assumed volume for each oxide, which the added thickness mostly repeats.", "note": "This is one small glass. Its step scatters from glass to glass by 0.6 to 1.2 V, depending on the layer, so only the mean of many is a prediction. A state's shares are of its weight inside VASP's PAW spheres, and another division would give other shares.", "zero_of_the_shifts": "The blank only adds HfO₂ to HfO₂, which should shift nothing, yet its vacuum step lies 0.26 ± 0.05 V from that of the stack with no layer, for an unknown cause. So the zero of these shifts is unsure by about that much, and those from the blank were mostly more negative than the measured ones.", "threshold_shift_of_all_cells_V": {"mean": -0.373, "standard_error": 0.072, "cells": 128, "mean_from_the_stack_with_no_layer": -0.108}, "r2SCAN": {"vacuum_step_hafnia_less_silica_eV": -0.114, "slab_gap_eV": 4.158, "highest_filled_state_shares": {"Si": 0.0, "O": 0.95, "Hf": 0.05, "Gd": 0.0, "Lu": 0.0}, "lowest_empty_state_shares": {"Si": 0.13, "O": 0.33, "Hf": 0.28, "Gd": 0.05, "Lu": 0.21}, "threshold_shift_V": -1.907, "largest_force_left_eV_per_angstrom": 0.221, "dopants": {"Gd": {"effective_coordination_number": 4.81, "oxygen_bond_angstrom": 2.245, "share_of_its_oxygens_on_Si": 0.36, "share_of_its_oxygens_on_Hf": 0.64}, "Lu": {"effective_coordination_number": 5.01, "oxygen_bond_angstrom": 2.172, "share_of_its_oxygens_on_Si": 0.42, "share_of_its_oxygens_on_Hf": 0.62}}, "Si_O_Si_bridges": 42, "oxygens_on_one_Si": 12, "O_O_bonds": 0}, "structure_from_the_learned_potentials": {"cell_angstrom": [10.5, 10.5, 29.0], "elements": "Si O O Si O O Si O O O O O O O O O O O Si Si O Si O O O O Si Si O O Si O O Si Si O Si O Si Si O O O O Si Si O O O O O O O Si Si O O O Si Si Si O O Si O O O Si O O O Si O Hf Hf O Hf O O O Hf O O Hf O O O O O O Hf Hf Hf O O O O Hf O Hf Hf O O Hf Hf O O Hf O Hf Hf O Hf O Hf O Hf O O O O O Hf O O Hf O O O Hf O O O O O O O O O O O Hf O Hf O O Gd O Gd Lu O Lu Lu O Lu O Lu O O O O Lu O O", "tags": "11011001011100100110111101100100010001010000011110010010001101101000101011122212211221222112121122221112122112222112111122112212112121122122111211111111111111111111", "positions_angstrom": [[5.563, 9.513, 11.089], [3.56, 6.638, 9.914], [6.627, 9.704, 5.497], [9.567, 1.024, 11.012], [4.985, 5.512, 11.869], [6.718, 4.893, 7.691], [4.509, 2.993, 8.404], [5.855, 2.902, 9.272], [7.6, 8.615, 7.789], [0.16, 0.663, 12.176], [1.85, 3.402, 10.82], [6.951, 9.278, 10.276], [5.556, 5.339, 5.353], [1.045, 4.351, 6.014], [4.441, 10.064, 10.024], [8.348, 3.036, 8.354], [1.243, 9.675, 5.628], [7.492, 4.563, 10.333], [0.924, 7.653, 13.29], [0.204, 8.68, 6.404], [4.95, 8.125, 11.667], [6.829, 1.275, 12.691], [2.841, 0.813, 12.303], [0.587, 7.805, 10.243], [4.457, 6.346, 7.473], [8.126, 1.162, 11.716], [4.944, 6.746, 10.79], [7.862, 9.688, 6.574], [9.864, 2.401, 6.317], [10.237, 6.743, 12.386], [4.021, 10.445, 8.513], [7.293, 3.114, 5.906], [2.915, 6.08, 5.38], [0.553, 3.56, 9.923], [3.371, 5.82, 8.536], [4.822, 3.277, 6.824], [7.117, 3.914, 8.934], [9.619, 10.239, 9.973], [1.555, 5.878, 6.27], [10.06, 6.627, 10.654], [3.652, 4.265, 8.953], [3.831, 10.454, 5.393], [1.917, 5.953, 7.851], [3.85, 1.557, 8.603], [6.113, 4.17, 6.352], [1.608, 10.426, 11.868], [6.126, 6.965, 9.651], [0.114, 8.183, 14.641], [5.872, 10.497, 12.329], [1.891, 1.73, 6.246], [5.171, 9.845, 7.532], [10.431, 5.119, 10.158], [8.015, 0.734, 7.062], [0.844, 2.901, 6.75], [6.574, 5.983, 15.074], [9.223, 9.119, 5.896], [2.683, 10.059, 7.678], [0.941, 3.118, 8.364], [0.4, 9.28, 9.572], [7.372, 8.005, 9.341], [2.395, 0.167, 6.191], [1.526, 8.984, 12.616], [2.156, 0.057, 19.042], [8.362, 2.306, 6.883], [1.633, 10.125, 10.238], [4.749, 7.971, 5.474], [0.517, 7.113, 6.012], [4.431, 6.442, 5.859], [8.668, 7.21, 9.988], [0.293, 8.938, 8.011], [9.941, 2.458, 10.392], [5.069, 9.499, 5.933], [6.661, 7.272, 18.361], [5.847, 2.099, 19.289], [2.07, 2.93, 14.981], [3.678, 9.056, 21.827], [4.795, 7.307, 22.116], [6.16, 0.304, 23.588], [8.38, 3.035, 16.396], [3.676, 5.561, 21.828], [4.793, 0.306, 22.113], [7.937, 6.106, 16.024], [5.901, 4.458, 14.832], [7.458, 9.05, 23.217], [3.678, 2.058, 21.826], [10.243, 5.4, 17.869], [8.928, 5.553, 21.828], [6.204, 2.05, 21.63], [8.603, 0.3, 23.639], [4.972, 7.313, 20.122], [5.98, 8.94, 19.413], [2.21, 9.054, 23.221], [0.963, 5.635, 19.455], [3.354, 3.808, 23.64], [5.63, 1.059, 17.421], [7.841, 5.088, 19.018], [8.602, 3.799, 23.637], [4.792, 3.809, 22.114], [8.607, 7.302, 23.645], [7.455, 2.049, 23.214], [9.351, 2.195, 14.875], [4.325, 5.82, 18.077], [3.14, 3.524, 13.451], [2.207, 2.056, 23.216], [0.52, 9.837, 15.806], [0.911, 3.807, 23.59], [8.929, 9.05, 21.827], [1.001, 8.969, 19.458], [2.407, 9.582, 16.413], [10.047, 7.302, 22.119], [10.043, 3.801, 22.114], [0.958, 9.045, 21.636], [7.458, 5.551, 23.217], [10.263, 0.221, 19.966], [3.672, 0.399, 17.578], [3.359, 7.309, 23.647], [9.083, 0.434, 18.291], [10.248, 3.808, 20.019], [0.097, 2.075, 18.072], [5.041, 3.824, 20.06], [6.206, 9.048, 21.632], [6.166, 7.302, 23.59], [1.46, 2.074, 19.533], [10.382, 9.135, 17.714], [6.161, 3.805, 23.588], [2.207, 5.557, 23.22], [4.587, 9.078, 17.924], [0.954, 2.05, 21.632], [8.656, 3.699, 13.525], [9.077, 3.708, 18.328], [6.205, 5.552, 21.632], [3.494, 2.024, 18.829], [0.955, 5.55, 21.634], [7.835, 9.501, 18.817], [2.01, 7.32, 18.743], [3.353, 0.308, 23.638], [8.927, 2.049, 21.824], [0.772, 1.192, 14.899], [0.916, 7.301, 23.595], [0.912, 0.306, 23.589], [9.258, 0.408, 16.216], [5.882, 5.608, 19.351], [5.169, 0.279, 19.973], [10.043, 0.301, 22.114], [2.062, 6.619, 13.708], [7.363, 1.406, 14.242], [8.702, 7.118, 18.058], [5.178, 6.829, 15.349], [3.646, 2.624, 11.585], [6.285, 2.569, 15.972], [3.36, 1.977, 16.197], [3.817, 5.494, 14.044], [6.951, 4.448, 12.327], [5.894, 2.562, 12.346], [3.67, 3.883, 17.672], [7.379, 6.175, 13.628], [9.383, 5.468, 14.38], [2.101, 4.034, 19.14], [0.202, 3.775, 15.042], [10.154, 7.32, 19.945], [5.828, 3.605, 17.751], [3.648, 7.468, 17.066], [7.907, 2.008, 18.954], [2.832, 4.65, 15.826]]}, "structure_after_r2SCAN": {"cell_angstrom": [10.5, 10.5, 29.0], "elements": "Si O O Si O O Si O O O O O O O O O O O Si Si O Si O O O O Si Si O O Si O O Si Si O Si O Si Si O O O O Si Si O O O O O O O Si Si O O O Si Si Si O O Si O O O Si O O O Si O Hf Hf O Hf O O O Hf O O Hf O O O O O O Hf Hf Hf O O O O Hf O Hf Hf O O Hf Hf O O Hf O Hf Hf O Hf O Hf O Hf O O O O O Hf O O Hf O O O Hf O O O O O O O O O O O Hf O Hf O O Gd O Gd Lu O Lu Lu O Lu O Lu O O O O Lu O O", "tags": "11011001011100100110111101100100010001010000011110010010001101101000101011122212211221222112121122221112122112222112111122112212112121122122111211111111111111111111", "positions_angstrom": [[5.528, 9.502, 11.073], [3.531, 6.687, 9.876], [6.627, 9.704, 5.497], [9.442, 1.094, 10.854], [4.987, 5.495, 11.718], [6.718, 4.893, 7.691], [4.509, 2.993, 8.404], [5.852, 2.905, 9.274], [7.6, 8.615, 7.789], [-0.057, 0.776, 12.119], [1.793, 3.473, 10.792], [6.915, 9.282, 10.26], [5.556, 5.339, 5.353], [1.045, 4.351, 6.014], [4.392, 10.059, 10.024], [8.348, 3.036, 8.354], [1.243, 9.675, 5.628], [7.508, 4.624, 10.277], [0.898, 7.658, 13.189], [0.204, 8.68, 6.404], [4.927, 8.113, 11.639], [6.786, 1.296, 12.509], [2.689, 0.956, 12.292], [0.571, 7.866, 10.251], [4.457, 6.346, 7.473], [7.933, 1.21, 11.367], [4.933, 6.766, 10.723], [7.862, 9.688, 6.574], [9.864, 2.401, 6.317], [10.249, 6.73, 12.286], [4.021, 10.445, 8.513], [7.293, 3.114, 5.906], [2.915, 6.08, 5.38], [0.515, 3.616, 9.888], [3.371, 5.82, 8.536], [4.822, 3.277, 6.824], [7.117, 3.914, 8.934], [9.569, 10.292, 9.851], [1.555, 5.878, 6.27], [10.046, 6.654, 10.585], [3.652, 4.265, 8.953], [3.831, 10.454, 5.393], [1.917, 5.953, 7.851], [3.85, 1.557, 8.603], [6.113, 4.17, 6.352], [1.442, 10.576, 11.901], [6.104, 6.99, 9.588], [0.076, 7.961, 14.588], [5.797, 10.513, 12.288], [1.891, 1.73, 6.246], [5.171, 9.845, 7.532], [10.409, 5.175, 10.031], [8.015, 0.734, 7.062], [0.844, 2.901, 6.75], [6.607, 6.116, 14.701], [9.223, 9.119, 5.896], [2.683, 10.059, 7.678], [0.941, 3.118, 8.364], [0.367, 9.325, 9.561], [7.357, 8.022, 9.324], [2.395, 0.167, 6.191], [1.279, 9.203, 12.779], [2.238, 0.201, 18.513], [8.362, 2.306, 6.883], [1.547, 10.195, 10.289], [4.749, 7.971, 5.474], [0.517, 7.113, 6.012], [4.431, 6.442, 5.859], [8.664, 7.252, 9.94], [0.293, 8.938, 8.011], [9.89, 2.524, 10.308], [5.069, 9.499, 5.933], [6.768, 7.446, 17.876], [5.963, 2.251, 18.788], [2.149, 2.998, 14.635], [3.754, 9.22, 21.249], [4.871, 7.472, 21.538], [6.236, 0.469, 23.01], [8.453, 3.134, 15.943], [3.752, 5.726, 21.249], [4.869, 0.471, 21.535], [7.936, 6.173, 15.672], [5.946, 4.583, 14.445], [7.535, 9.214, 22.638], [3.754, 2.223, 21.247], [10.307, 5.53, 17.295], [9.004, 5.718, 21.249], [6.28, 2.215, 21.051], [8.679, 0.465, 23.06], [5.045, 7.493, 19.558], [6.077, 9.109, 18.87], [2.286, 9.219, 22.642], [1.018, 5.767, 18.895], [3.43, 3.973, 23.061], [5.764, 1.164, 16.965], [7.92, 5.246, 18.516], [8.679, 3.963, 23.059], [4.869, 3.974, 21.535], [8.684, 7.467, 23.066], [7.531, 2.214, 22.636], [9.473, 2.227, 14.491], [4.459, 5.965, 17.544], [3.211, 3.654, 13.152], [2.284, 2.221, 22.637], [0.612, 9.87, 15.369], [0.988, 3.971, 23.011], [9.006, 9.214, 21.249], [1.11, 9.114, 18.936], [2.481, 9.675, 15.962], [10.123, 7.466, 21.541], [10.119, 3.966, 21.536], [1.035, 9.21, 21.058], [7.534, 5.716, 22.638], [10.363, 0.386, 19.423], [3.792, 0.538, 17.106], [3.435, 7.473, 23.068], [9.168, 0.599, 17.785], [10.308, 3.984, 19.462], [0.174, 2.231, 17.536], [5.107, 3.994, 19.494], [6.282, 9.213, 21.054], [6.242, 7.467, 23.012], [1.536, 2.212, 18.983], [10.474, 9.293, 17.244], [6.238, 3.97, 23.01], [2.283, 5.722, 22.641], [4.688, 9.216, 17.393], [1.03, 2.215, 21.053], [8.695, 3.748, 13.221], [9.118, 3.878, 17.809], [6.282, 5.716, 21.053], [3.569, 2.167, 18.317], [1.032, 5.715, 21.056], [7.929, 9.675, 18.298], [2.086, 7.452, 18.211], [3.43, 0.472, 23.06], [9.003, 2.214, 21.246], [0.909, 1.274, 14.581], [0.992, 7.466, 23.016], [0.988, 0.471, 23.011], [9.357, 0.474, 15.738], [5.985, 5.79, 18.829], [5.222, 0.433, 19.418], [10.12, 0.465, 21.536], [2.198, 6.778, 13.392], [7.479, 1.403, 13.968], [8.827, 7.348, 17.511], [5.22, 6.964, 14.927], [3.663, 2.631, 11.377], [6.346, 2.643, 15.529], [3.566, 2.08, 15.714], [3.856, 5.572, 13.759], [6.938, 4.463, 12.238], [5.847, 2.592, 12.271], [3.798, 4.031, 17.252], [7.453, 6.272, 13.282], [9.415, 5.469, 14.185], [2.166, 4.182, 18.617], [0.283, 3.826, 14.648], [10.261, 7.469, 19.398], [5.945, 3.705, 17.248], [3.705, 7.622, 16.623], [8.005, 2.158, 18.464], [2.853, 4.731, 15.475]]}, "run_times": ["melt and quench of 2 cells with the learned potential PET-MAD, 64 runs (164 atoms): 4,223 to 5,994 s each on 4 vCPUs (AMD EPYC).", "r²SCAN relaxation in VASP, 128 runs (164 atoms): 2,207 to 19,687 s each on 16 vCPUs (AMD EPYC, Intel Xeon).", "HSE06 single point in VASP, 4 runs (164 atoms): 1,446 to 2,193 s each on 16 vCPUs (AMD EPYC)."]}